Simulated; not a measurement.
{"formula": "CaInGa3", "space_group": "Pmn2_1", "property": "Bader charges", "method": {"name": "r²SCAN, with Bader's analysis of the density", "program": "our DFT code", "known_error": "In our tests on over 100 crystals, our DFT code's and VASP's mean charges of an element differed by 0.01 e in the median, and by about 0.3 e at most, in perchlorates, where our DFT code's match a calculation with all the electrons."}, "notes": ["Sites are numbered by element in the order of the structure's list, and are given only where an element's atoms differ by 0.05 e or more.", "A Bader charge is not an oxidation state: in a salt it's usually smaller, and in an alloy it also counts how the atoms share the space.", "Our own script averages the atoms' charges, and gives any maximum of the density on a bond between two like atoms of a non-metal or metalloid to those atoms.", "Electrons between the atoms, as in an electride, count as an atom's unless the density has a maximum there."], "values": {"mean_charges_e": {"Ca": 1.36, "In": -0.31, "Ga": -0.35}, "charges_of_unlike_sites_e": {"Ga1": -0.47, "Ga2": -0.29}, "mean_basin_volumes_Å3": {"Ca": 14.6, "In": 27.1, "Ga": 23.0}}, "structure": {"cell": {"a": 5.836, "b": 6.189, "c": 6.133}, "sites": [["Ca", "2a", 0, 0.2388, 0], ["In", "2a", 0, 0.6035, 0.3474], ["Ga", "2a", 0, 0.9038, 0.6534], ["Ga", "4b", 0.2466, 0.2349, 0.49]], "relaxed_in": "r²SCAN", "starting_structure": "a calculated one from the Alexandria database"}, "ground_state": {"method": "r²SCAN", "program": "our DFT code", "energy_above_hull_meV_per_atom": 85, "magnetic_order": "none"}, "run_times": {"this_property": ["Our DFT code, r²SCAN single point with Bader charges (10 atoms, 420 k-points): 52 s on 4 vCPUs (Intel Xeon)."]}}